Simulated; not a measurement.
{"formula": "CuV2Te2O10", "space_group": "P-1", "property": "band gap", "method": {"name": "HSE06, without phonons or spin–orbit coupling, but for the values that name the coupling", "program": "dft", "known_error": "In our tests on nine magnetic oxides of copper, HSE06's gap was always wider than the measured one, by 1.4 eV on average."}, "notes": ["Whether the gap is direct is judged in the zone of the magnetic cell, which is twice as large as the crystal's primitive cell and folds its bands.", "Excitations within a partly filled d shell can absorb light far below this gap.", "That is with the moments along c, and is only an estimate, since a magnet's band edges may be other states in the two methods.", "The remaining notes are on the crystal's structure and ground state.", "r²SCAN binds monovalent Cu in oxides too weakly against divalent Cu and the metal, by about 0.1 eV for each Cu atom in our test against measurement. So it makes Cu₂O unstable against CuO and Cu, though the real one is stable.", "r²SCAN can choose the wrong magnetic order, or give one to a crystal that really has none."], "values": {"band_gap_eV": 2.99, "gap_type": "direct", "least_direct_gap_eV": 2.99, "band_gap_with_spin_orbit_eV": 2.98, "sizes_of_the_largest_moments_within_atomic_spheres_μB": {"Cu": 0.77}}, "structure": {"cell": {"a": 4.848, "b": 6.42, "c": 6.401, "alpha": 85.59, "beta": 71.01, "gamma": 71.55}, "sites": [["Cu", "1a", 0, 0, 0], ["V", "2i", 0.3607, 0.3668, 0.8818], ["Te", "2i", 0.282, 0.2167, 0.4086], ["O", "2i", 0.0456, 0.2833, 0.0251], ["O", "2i", 0.2799, 0.4137, 0.617], ["O", "2i", 0.296, 0.9563, 0.6708], ["O", "2i", 0.3522, 0.8596, 0.176], ["O", "2i", 0.4042, 0.4205, 0.173]], "relaxed_in": "r²SCAN", "starting_structure": "a calculated one from the Open Quantum Materials Database"}, "ground_state": {"method": "r²SCAN", "program": "dft", "energy_above_hull_meV_per_atom": 1, "band_gap_eV": 1.17, "band_gap_with_spin_orbit_eV": 1.17, "magnetic_order": "antiferromagnetic"}, "notes_on_the_results": {"notes": ["The gap with spin–orbit coupling is HSE06's, less the 0.01 eV that the coupling takes from the gap in r²SCAN on this structure."]}, "run_times": {"this_property": ["HSE06 single point with band energies (30 atoms, 20 k-points, bands at 6 k-points, spin-polarised): 65 s on 16 vCPUs (AMD EPYC)."]}}